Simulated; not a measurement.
{"formula": "Mn2RhIr6", "space_group": "C2/m", "property": "Bader charges", "method": {"name": "r²SCAN, with Bader's analysis of the density", "program": "our DFT code", "known_error": "In our tests on over 100 crystals, our DFT code's and VASP's mean charges of an element differed by 0.01 e in the median, and by about 0.3 e at most, in perchlorates, where our DFT code's match a calculation with all the electrons."}, "notes": ["Sites are numbered by element in the order of the structure's list, and are given only where an element's atoms differ by 0.05 e or more.", "A Bader charge is not an oxidation state: in a salt it's usually smaller, and in an alloy it also counts how the atoms share the space.", "Our own script averages the atoms' charges, and gives any maximum of the density on a bond between two like atoms of a non-metal or metalloid to those atoms.", "Electrons between the atoms, as in an electride, count as an atom's unless the density has a maximum there.", "The values leave out spin–orbit coupling.", "The remaining notes are on the crystal's structure and ground state.", "r²SCAN can give a metal moments that are too large, or that the real one lacks, and can choose the wrong order."], "structure": {"cell": {"a": 11.518, "b": 3.802, "c": 6.067, "beta": 108.76}, "sites": [["Mn", "4i", 0.4446, 0, 0.6712], ["Rh", "2a", 0, 0, 0], ["Ir", "4i", 0.1097, 0, 0.6592], ["Ir", "4i", 0.2229, 0, 0.3295], ["Ir", "4i", 0.3319, 0, 0.003]], "relaxed_in": "r²SCAN", "starting_structure": "a calculated one from the Alexandria database"}, "values": {"mean_charges_e": {"Mn": 0.94, "Rh": -0.14, "Ir": -0.29}, "charges_of_unlike_sites_e": {"Ir1": -0.38, "Ir2": -0.27, "Ir3": -0.22}, "mean_basin_volumes_Å3": {"Mn": 9.4, "Rh": 14.1, "Ir": 15.5}}, "ground_state": {"method": "r²SCAN", "program": "our DFT code", "energy_above_hull_meV_per_atom": 27, "magnetic_order": "antiferromagnetic"}, "run_times": {"this_property": ["Our DFT code, r²SCAN single point with Bader charges (18 atoms, 432 k-points, spin-polarised): 2.3 min on 16 vCPUs (AMD EPYC)."]}}